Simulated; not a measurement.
{"formula": "PdGa", "space_group": "P2_13", "property": "relaxed structure and ground state", "method": {"name": "SCAN", "program": "VASP 6.6.1", "in_general": "The crystal is relaxed with density functional theory in VASP, a plane-wave PAW code, using SCAN, a meta-GGA functional, with spin. DFT starts from a learned potential's guess (PET-MAD or PET-OMat) where that lies near the starting structure, and from the starting structure too where the guess goes far. A few collinear magnetic orders are tried wherever a moment survives, and the relaxation keeps the starting symmetry unless such an order lowers it. All this is at 0 K, for perfectly ordered crystals, without zero-point energy, spin–orbit coupling, a Hubbard U or long-range dispersion forces. VASP gives the energies, forces and stresses, and our own optimiser moves the atoms and the cell, with the stress corrected for the finite cutoff."}, "structure": {"cell": {"a": 4.882}, "sites": [["Pd", "4a", 0.3589, 0.3589, 0.3589], ["Ga", "4a", 0.657, 0.657, 0.657]], "relaxed_in": "SCAN", "starting_structure": "a measured one from the Crystallography Open Database", "before_relaxation": {"space_group": "P2_13", "cell": {"a": 4.897}, "sites": [["Pd", "4a", 0.3576, 0.3576, 0.3576], ["Ga", "4a", 0.657, 0.657, 0.657]]}}, "values": {"volume_Å3_per_atom": 14.54, "density_g_per_cm3": 10.05, "formation_energy_eV_per_atom": -0.667, "band_gap_eV": 0.0, "magnetic_order": "none"}, "measured": ["Measured at 295 K: a = 4.897 Å (Armbrüster et al., Zeitschrift für Kristallographie - New Crystal Structures 225, 617, 2010; COD 8103055). The relaxed volume is 0.9% smaller. In the measured cell, the relaxed fractional coordinates put every atom within 0.02 Å of its measured place."], "notes_on_the_results": {"notes": ["Relaxed PdGa: space group P2_13, 8 atoms in the primitive cell, 14.54 Å³ per atom, 10.05 g/cm³", "Neighbours: Pd has 7 Ga (1 at 2.52, 3 at 2.56 and 3 at 2.71 Å) and 6 Pd at 3.00 Å. Ga has 7 Pd (1 at 2.52, 3 at 2.56 and 3 at 2.71 Å) and 6 Ga at 3.02 Å.", "Formation energy: −0.667 eV per atom, from fcc Pd (space group Fm-3m, ferromagnetic in SCAN, unlike the real metal) and α-Ga (space group Cmce).", "Magnetism: no moments. No lower state came from starting with parallel spins.", "Band gap (SCAN): none, so it is a metal. Its electrons could fill whole bands, but these overlap the next by at least 1.50 eV. The density of states at the Fermi level, averaged over about 0.1 eV, is 0.25 per eV per atom."]}, "run_times": {"this_calculation": ["VASP, SCAN single point, 4 runs (8 atoms): from 8.9 min (250 k-points, light settings) to 76 min (250 k-points, spin-polarised, light settings) on 4 vCPUs, summing to 2.2 h.", "The learned potential PET-OMat, finite-difference Hessian to precondition DFT's relaxation (8 atoms): 11 s on 4 vCPUs (AMD EPYC).", "VASP, SCAN relaxation (8 atoms, 250 k-points, 4 steps): 11 min on 16 vCPUs (Intel Xeon).", "VASP, SCAN single point with band energies (8 atoms, 432 k-points, bands at 69 k-points): 6.5 min on 16 vCPUs (AMD EPYC).", "Together these used 13 vCPU-hours."]}}